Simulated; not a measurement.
{"formula": "CaRhGa5", "space_group": "P4/mmm", "property": "plasma frequency and Fermi velocity", "method": {"name": "r²SCAN", "program": "The DFT code and BoltzTraP2 26.3.1", "known_error": "In our tests on 28 metals, its plasma frequencies missed the measured ones by 13% in the median and were mostly too high, most of all in the magnets Fe and FeSn, at 1.7 and 2.6 times the measured."}, "notes": ["BoltzTraP2 interpolated the bands from 165 irreducible k-points. The sums over the Fermi surface are at 300 K, without spin–orbit coupling. The plasma frequency is Drude's, unscreened. All electrons are taken to have one mean free path λ, which isn't calculated. Correlations that make electrons heavier are left out."], "values": {"plasma_frequency_eV": 5.14, "rms_fermi_velocity_1e5_m_per_s": 8.09, "resistivity_times_mean_free_path_1e-16_ohm_m2": 15.9, "lowest_plasma_frequency_eV": 4.8, "highest_plasma_frequency_eV": 5.3, "resistivity_times_mean_free_path_along_best_axis_1e-16_ohm_m2": 14.5, "resistivity_times_mean_free_path_along_worst_axis_1e-16_ohm_m2": 19.6}, "structure": {"cell": {"a": 4.319, "c": 6.814}, "sites": [["Ca", "1a", 0, 0, 0], ["Rh", "1b", 0, 0, 0.5], ["Ga", "1c", 0.5, 0.5, 0], ["Ga", "4i", 0, 0.5, 0.3033]], "relaxed_in": "r²SCAN", "starting_structure": "a calculated one from the Alexandria database"}, "ground_state": {"method": "r²SCAN", "program": "dft", "energy_above_hull_meV_per_atom": 66, "magnetic_order": "none"}, "notes_on_the_results": {"notes": ["The plasma frequency is 5.30 eV in the ab plane and 4.80 along c, with a root mean square of 5.14. On their own k-mesh, these sums have 0.28 states per eV and atom at the Fermi level.", "The resistivity times λ is 14.5 × 10⁻¹⁶ Ω m² in the ab plane and 19.6 along c, with a harmonic mean of 15.9."]}, "run_times": {"this_property": ["r²SCAN single point with band energies, 2 runs (7 atoms, 384 k-points): 13 s (bands at 72 k-points) and 15 s (bands at 165 k-points) on 4 vCPUs (AMD EPYC).", "r²SCAN single point with band energies (7 atoms, 384 k-points, bands at 320 k-points): 8 s on 16 vCPUs (AMD EPYC).", "BoltzTraP2, band interpolation and Boltzmann transport, 2 runs (7 atoms, 4 bands): 9 s (72 irreducible k-points) and 10 s (165 irreducible k-points) on 4 vCPUs (AMD EPYC).", "Together these used 5.3 vCPU-minutes."]}}